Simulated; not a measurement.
{"formula": "NbV3Ga2C2", "space_group": "P3m1", "property": "relaxed structure and formation energy", "method": {"name": "r²SCAN", "program": "dft", "known_error": "On alloys and other crystals with few anions or none in our tests, it missed measured formation enthalpies by 0.05 eV per atom and volumes by 1.5% on average. Its competing phases and elements may have used any of our builds. Put on one zero, their energies agreed within 0.13 meV per atom in nine of ten, but about one magnetic run in fifty ended in another state."}, "notes": ["A learned potential took the relaxation's first steps, and DFT finished it. No distortion of lower symmetry was looked for, except any that an order of spins or orbitals brings, so the crystal may be unstable against one.", "The hull is built from a list of measured and predicted phases of these elements, in the same method. Most of those were relaxed by a learned potential and then loosely by DFT, which in a few left the potential's cell as it was.", "In our tests the cohesive energies of 22 transition metals missed by 0.4 eV per atom on average, and a compound carries its elements' errors in proportion.", "The states at the Fermi level are averaged over about 0.1 eV.", "A label such as V1 counts that element's sites, in the structure's order.", "The formation energy is relative to bcc Nb, bcc V, α-Ga and graphite.", "Our list of phases has no other structure of this formula, so none was compared."], "structure": {"cell": {"a": 2.98, "c": 12.989}, "sites": [["Nb", "1a", 0, 0, 0], ["V", "1a", 0, 0, 0.3328], ["V", "1b", "1/3", "2/3", 0.4974], ["V", "1b", "1/3", "2/3", 0.8174], ["Ga", "1a", 0, 0, 0.6574], ["Ga", "1b", "1/3", "2/3", 0.1728], ["C", "1c", "2/3", "1/3", 0.415], ["C", "1c", "2/3", "1/3", 0.8975]], "relaxed_in": "r²SCAN", "before_relaxation": {"source": "a calculated one from the Open Quantum Materials Database", "space_group": "P3m1", "cell": {"a": 2.998, "c": 13.028}, "sites": [["Nb", "1a", 0, 0, 0], ["V", "1a", 0, 0, 0.3331], ["V", "1b", "1/3", "2/3", 0.4968], ["V", "1b", "1/3", "2/3", 0.8186], ["Ga", "1a", 0, 0, 0.6575], ["Ga", "1b", "1/3", "2/3", 0.1733], ["C", "1c", "2/3", "1/3", 0.4149], ["C", "1c", "2/3", "1/3", 0.8984]]}}, "values": {"formation_energy_eV_per_atom": -0.565, "energy_above_hull_meV_per_atom": 26, "cohesive_energy_eV_per_atom": 5.73, "band_gap_eV": 0.0, "states_at_fermi_level_per_eV_per_atom": 0.58, "unenhanced_sommerfeld_coefficient_mJ_per_K2_per_mol_of_atoms": 1.36, "density_g_per_cm3": 6.8, "volume_Å3_per_atom": 12.49, "magnetic_order": "none", "list_of_orders": [{"order": "spins opposed in all of the V3–V3 pairs at 12.99 Å (0.2 μB on V)", "energy_meV_per_magnetic_atom": -1.9}, {"order": "no moments", "energy_meV_per_magnetic_atom": 0}], "dimensions_of_bonding": 3, "is_polar": true, "nearest_neighbours_Å": {"V–C": 2.01, "Nb–C": 2.18, "V–Ga": 2.7}, "neighbours": {"Nb": "3 C at 2.18 Å, 3 Ga at 2.83 Å, 3 V at 2.93 Å and 6 Nb at 2.98 Å", "V1 and V2": "3 C at 2.02 to 2.03 Å, 3 Ga at 2.70 Å and 9 V at 2.74 to 2.98 Å", "V3": "3 C at 2.01 Å, 3 Ga at 2.70 Å, 3 Nb at 2.93 Å and 6 V at 2.98 Å", "Ga1": "6 V at 2.70 Å and 6 Ga at 2.98 Å [anticuboctahedron]", "Ga2": "3 V at 2.70 Å, 3 Nb at 2.83 Å and 6 Ga at 2.98 Å [anticuboctahedron]", "C1": "6 V (3 at 2.02 and 3 at 2.03 Å) [CV₆ octahedron, angles 85 to 95°]", "C2": "3 V at 2.01 Å and 3 Nb at 2.18 Å [CV₃Nb₃ octahedron, angles 86 to 96°]"}, "lowest_mixture_of_other_formulas": [{"formula": "V2GaC", "space_group": "P6_3/mmc", "share_of_atoms": 0.75, "formation_energy_eV_per_atom": -0.586, "structure_is_from": "the Materials Project"}, {"formula": "Nb2GaC", "space_group": "P6_3/mmc", "share_of_atoms": 0.25, "formation_energy_eV_per_atom": -0.604, "structure_is_from": "the Materials Project"}], "energy_above_that_mixture_meV_per_atom": 26}, "notes_on_the_results": {"notes": ["Through its 3 C, Nb shares edges with 3 V, and corners with 6 Nb (Nb–C–Nb 86°) and 3 V. Through their 3 C, V1 and V2 each share edges with 3 V, and corners with 9 V (V–C–V 95 to 180°). Through its 3 C, V3 shares edges with 3 Nb, and corners with 3 Nb and 6 V (V–C–V 96°). That count leaves out Ga.", "This is the lowest state found from six collinear starts. The list's distances and energies, per magnetic atom, are from rougher runs with fewer k-points, on the structure relaxed from parallel spins. With the two compared states relaxed and with the full k-points, none of them keeps its moments. The atoms that count as magnetic here are 1/3 of the V."]}, "run_times": {"relaxation_and_ground_state": ["The learned potential PET-OMat, first guess at the structure, which DFT may not use (8 atoms): 10 s on 4 vCPUs (AMD EPYC).", "r²SCAN single point, 9 runs (8 atoms): from 8 s (432 k-points, light settings) to 19 s (1,156 k-points) on 4 vCPUs (AMD EPYC), summing to 2.1 min.", "r²SCAN single point, 5 runs (16 atoms, spin-polarised): from 14 s (225 k-points, light settings) to 47 s (578 k-points) on 16 vCPUs (AMD EPYC), summing to 2.6 min.", "r²SCAN relaxation (8 atoms, 441 k-points, 6 steps): 18 s on 4 vCPUs (AMD EPYC).", "r²SCAN single point with band energies (8 atoms, 441 k-points, bands at 259 k-points): 9 s on 16 vCPUs (AMD EPYC).", "Together these used 55 vCPU-minutes."]}}